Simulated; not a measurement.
{"formula": "Sr3Mg4Ga4", "space_group": "Immm", "property": "orbital make-up of the electronic states", "method": {"name": "r²SCAN, with Löwdin's projections of the states", "program": "our DFT code", "known_error": "In our tests on 61 crystals, our DFT code and VASP agreed within 0.05 eV on a centre and 1 point on a share nine times in ten, but another choice of orbitals often changes a share by 10 to 60% of itself, and typically moves a centre by 0.1 eV, or by 0.3 for an early metal's d and 0.7 for a metal's p."}, "notes": ["Our DFT code projects the states on free atoms' orbitals, made orthogonal by Löwdin's method, and our own script averages over energy, so counts and shares are approximate.", "A shell's centre is the mean energy of the middle 80% of its filled states, over all its element's atoms, and its marks are the means around their 10% and 90% points. Its count includes its share of the bonds, so a formally empty shell has one too.", "Energies are from the Fermi level, and states are counted down to −17 eV. A shell may have gaps between its marks, so its centre is a mean and needn't be a level. Weight in a distant band can pull a mark far out, and the centre too.", "Densities of states are of both spins, and are converged to about 5%, except beside narrow peaks and in dips. Those at the Fermi level are averaged over about 0.1 eV, so beside a steep edge they take in its tail.", "The rest of the states lies in shells that aren't named, such as most elements' outer s, or in no orbital, as between the atoms. Most metals' empty p shells aren't projected on, so their neighbours' counts and shares take in part of that weight.", "The empty d shell of Sr is projected on for the shares, and not for the counts.", "The d shell of Sr is wide enough to take in part of the neighbours' states, so its weight at the Fermi level can be too high."], "structure": {"cell": {"a": 4.69, "b": 7.733, "c": 15.641}, "sites": [["Sr", "2a", 0, 0, 0], ["Sr", "4j", 0.5, 0, 0.3748], ["Mg", "8l", 0, 0.3071, 0.3281], ["Ga", "4h", 0, 0.168, 0.5], ["Ga", "4i", 0, 0, 0.2177]], "relaxed_in": "r²SCAN", "starting_structure": "a calculated one from the Alexandria database"}, "values": {"filled_shells": {"Ga 4s": {"electrons_per_atom": 1.6, "centre_eV": -5.89, "lower_mark_eV": -7.2, "upper_mark_eV": -2.7}, "Ga 4p": {"electrons_per_atom": 3.4, "centre_eV": -1.4, "lower_mark_eV": -3.6, "upper_mark_eV": -0.2}}, "states_at_the_fermi_level_per_eV_per_atom": 0.61, "mean_states_per_eV_per_atom_in_ranges_from_the_fermi_level": {"−1.5 to 0 eV": 0.61, "−0.3 to 0 eV": 0.7, "0 to 0.3 eV": 0.52, "0 to 1.5 eV": 0.3}, "shares_at_the_fermi_level_percent": {"Ga 4p": 61, "Sr 4d": 30, "Ga 4s": 1, "the rest": 8}, "states_at_the_fermi_level_per_eV_per_atom_of_its_element": {"Sr 4d": 0.68, "Ga 4s": 0.017, "Ga 4p": 1.02}}, "ground_state": {"method": "r²SCAN", "program": "our DFT code", "energy_above_hull_meV_per_atom": 38, "magnetic_order": "none"}, "notes_on_the_results": {"notes": ["Within 1.5 eV of the Fermi level the density of states, per eV and atom and averaged over about 0.1 eV, is highest (0.81) at −0.50 eV. It stays above half of that from −1.43 to +0.33 eV. Within 1.5 eV of the Fermi level it is lowest (0.18) at +1.10 eV."]}, "run_times": {"this_property": ["Our DFT code, r²SCAN single point with density of states, 2 runs (11 atoms, 8×8×8 k-mesh, 15×15×15 k-mesh for the density of states): 58 to 64 s each on 16 vCPUs (AMD EPYC).", "Of these, the runs added for the analysis of the shells (methods run: r²SCAN) used 15 vCPU-minutes.", "Of these, the runs added for the analysis of the Fermi level (methods run: r²SCAN) used 17 vCPU-minutes.", "A calculation may also rest on runs that weren't added for it."]}}